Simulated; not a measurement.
{"series": "Guests put into the same voids of amorphous NbN, in which only the guest changes", "guest": "Au", "host": "amorphous NbN", "what": "One extra Au atom, put in turn into each cell's roomiest void and the roomiest that lies 4.5 Å or more from that, and the lowest way that was found out of the place in which it comes to rest. That can be the site of a host atom, which it has pushed away. These are single hops, often uphill or with neighbours moving too, and not a path across the film.", "method": "Plane-wave PAW DFT in our DFT code, in neutral cells at the host's own lattice, with a Gaussian smearing of 0.1 eV and no vibrational terms. r²SCAN relaxed the atoms to about 0.025 eV/Å, and ran climbing-image elastic bands to 0.06, at the one k-point (¼, ¼, ¼) and without the program's default test that a top has only one unstable direction. Its energies are single points with a search for lower electronic states, on a shifted 2×2×2 mesh, with a smooth cutoff centred on 510 eV, and are extrapolated to no smearing. PBEsol and RPBE have the same structures, scaled to the host's volume in that functional, with no relaxation or search of their own, so a very low barrier can come out negative. They start from r²SCAN's state, or for a foreign guest from V to Ni afresh, with a moment on it.", "search": "The learned potential PET-MAD-S 1.6 let the guest fall, up to six times, to any lower state that it found within 2 Å or behind a barrier under 0.3 eV. It then pulled it in up to 16 directions until it rested in a well 2 Å or more away, and relaxed up to six of those paths. r²SCAN ran up to four of the lowest. From r²SCAN's start, another learned potential then made bands to up to 32 points around the guest, and r²SCAN ran up to three of the lowest. Where r²SCAN met a lower start, both searches proposed again from there, for up to six rounds in all. r²SCAN's lowest band from the last start that moves the guest 1.8 Å or more is given, with any that ends in a well preferred. In 3 of the voids a like guest's result pointed to a much lower path or site, so its path, or its whole structure with this guest in its place, was tried too, with more rounds from any lower start. ", "definitions": "The solution energy is the cell's with the guest, less the host's and that of an atom of the guest's element. Where the host relaxed to a lower state once the guest was taken out, that state is the reference (host_settled_by_eV). The barrier is the path's top over its start, and the top over the element is the sum of those two. Any settling of the glass along the path counts in its top and end. Where the guest's resting place includes the chief moves of a still lower state, which the same cell reached once a guest was taken out in another run, that one is the reference (host_settled_in_another_run_by_eV). An element's reference is its crystal, relaxed in each functional: face-centred cubic Au. A rate is (kT/h) exp(−barrier/kT), with that prefactor assumed, for a guest that is already at the start. It ignores the hop back, and so is no rate of diffusion. Neighbours lie within 0.45 Å of the sum of the two covalent radii. Charges and volumes are Bader's, and are null where the program warned of unstable basins at or beside the guest, and for Be, whose charges proved erratic. Moments are Hirshfeld's, and in a host that is otherwise no magnet a small one on the cell alone may be an artefact. atoms_near lists those within 3.6 Å of the guest, by their x, y and z from it in Å. band is at the one k-point, and gives each image's distance of the guest from its start in Å, and its energy in eV. Of the other bands, an unfinished one was usually stopped as too high, so its top is no saddle, and one to no well ends under 0.05 eV below its top. band's_warnings are the program's own codes. estimated_change_at_a_relaxed_volume_eV comes from the pressures and the bulk modulus, and isn't included in any value.", "lab_check": "This missed its check. It rests on three loose measurements of Cu's activation energy, with a mark of 25% on average. The last probably includes the energy of solution, and our mean top over the element is 58% under it. We found no value that we could use for amorphous Ta–N, Ta–Si–N, Ti–Si–N, W–N or a carbide. In 32 scored cases in metallic glasses the same barrier was on average 53% off, and too low in all. So these single hops' barriers and rates shouldn't be taken for those of long-range diffusion. No solution energy was checked.", "known_errors": "Sites differ, so in nitrides and carbides a case's mean solution energy has a standard error of about 0.24 eV (34% of its typical size), and its mean barrier one of 0.23 eV (18%). In other hosts those are 0.16 eV (26%) and 0.18 eV (16%). A missed path leaves a barrier too high, and a missed site leaves a solution energy too high and usually its barrier too low. A settling of the glass that no run exposed counts as binding, and leaves a solution energy too low. The later rounds of the search lowered the first round's top by over 0.1 eV in 161 of 791 voids. In 5% of hops the motion across the top is chiefly the host's, so the barrier of the guest's own step may differ. In 15 cases, a search twice as hard from another seed moved 90 solution energies by a mean of 0.24 eV (31% of their mean size): 22 down and 14 up by over 0.1 eV, and at worst by 2.0. It moved 88 barriers by a mean of 0.29 eV (22% of their mean size): 22 down and 24 up by over 0.1 eV, and at worst by 2.5. It moved those 15 cases' mean barriers by a mean of 0.16 eV (12% of their mean size). Going from the one k-point to the mesh moved 1309 barriers of voids and vacancies by a mean of 0.05 eV (5% of their mean size), and a 3×3×3 mesh then moved 16 voids' barriers by a mean of 0.02 eV (1% of their mean size). VASP's r²SCAN, on the same structures, differed from 23 barriers by a mean of 0.005 eV (0.5% of their mean size). The test of a top's order left 13 voids' barriers unchanged, 12 of them in metallic glasses. Three more, in trial cells of nitrides, gave no comparison, as the repeat found a lower start. No larger cell was tried.", "the_host": {"cells": "3 periodic cells with no surface, chosen from four or five for a low energy and no strong Bragg peak, though so small a cell can be partly ordered or demixed. Learned potentials quenched them from the melt (NEP89, under 1 GPa, at about 100 K/ps; PET-MAD-S 1.6 at about 200 K/ps), with springs to keep hot anions from pairing. The learned PET-MAD-S 1.6 annealed each briefly and kept whichever of 500 or more local disturbances, swaps of unlike atoms among them, lowered it, and r²SCAN relaxed it to about zero stress. Such a glass can still settle further, and a deposited film can be more porous, less pure or crystalline.", "atoms_in_a_cell": {"N": 56, "Nb": 56}, "in_r²SCAN_without_spin": {"density_g_cm3": 7.47, "one_cell's_rough_bulk_modulus_GPa": 240, "states_at_the_Fermi_level_per_eV_and_atom": 0.36, "mean_Bader_charges_e": {"N": -1.64, "Nb": 1.64}}}, "over_the_voids": {"solution_energy_eV": {"count": 6, "r²SCAN's_range": [-0.34], "r²SCAN's_standard_error": 0.4, "methods'_agreement_beyond_0.05_eV": {"on_each_member's_sign": {"agree": 4, "disagree": 2}, "on_each_pair's_order": {"agree": 14, "disagree": 1}}}, "barrier_eV": {"count": 6, "r²SCAN's_standard_error": 0.47, "methods'_agreement_beyond_0.05_eV": {"on_each_member's_sign": {"agree": 6, "disagree": 0}, "on_each_pair's_order": {"agree": 15, "disagree": 0}}}, "top_over_the_element_eV": {"count": 6, "r²SCAN's_standard_error": 0.42, "methods'_agreement_beyond_0.05_eV": {"on_each_member's_sign": {"agree": 6, "disagree": 0}, "on_each_pair's_order": {"agree": 13, "disagree": 1, "too_close_to_tell": 1}}}}, "voids": [{"cell": 1, "doubts": ["Some of these results are doubtful; see the notes after them."], "solution_energy_eV": {"RPBE": 2.47}, "barrier_eV": {"PBEsol": 1.68, "RPBE": 1.27}, "top_over_the_element_eV": {"PBEsol": 3.58}, "end_over_start_eV": {"PBEsol": 1.26, "RPBE": 1.09}, "log10_of_the_hop's_rate_per_s": {"100 °C": {"r²SCAN": -5.3, "PBEsol": -9.8, "RPBE": -4.3, "spread": 5.5}, "400 °C": {"r²SCAN": 3.1, "PBEsol": 0.6, "RPBE": 3.6, "spread": 3.0}}, "in_r²SCAN": {"start's_distance_from_the_void_Å": 2.4, "at_the_start": {"neighbours": {"N": {"count": 2, "shortest_Å": 2.25, "mean_Å": 2.36}, "Nb": {"count": 7, "shortest_Å": 2.58, "mean_Å": 2.96}}, "charge_e": -0.64, "volume_Å³": 21.7, "moment_μB": 0.0}, "host_atoms_displaced_over_1_Å_at_the_start": {"N": 2, "Nb": 1}, "rise_in_the_cell's_pressure_on_insertion_GPa": 1.83, "estimated_change_at_a_relaxed_volume_eV": {"solution_energy": -0.06, "barrier": -0.16}, "at_the_top": {"neighbours": {"Nb": {"count": 6, "shortest_Å": 2.48, "mean_Å": 2.64}}, "charge_e": -1.09, "volume_Å³": 21.4, "moment_μB": 0.0}, "moving_most_across_the_top": "Nb, 2.5 Å from the guest", "at_the_end": {"neighbours": {"Nb": {"count": 6, "shortest_Å": 2.56, "mean_Å": 2.63}}, "charge_e": -0.96, "volume_Å³": 20.0, "moment_μB": 0.0}, "jump_Å": 2.35, "neighbours_left_behind": 5, "other_atoms_that_moved_over_1_Å": ["Nb 2.0"], "band": [[0.0, 0.0], [0.4, 0.12], [1.1, 0.59], [1.8, 0.69], [2.0, 0.79], [2.1, 1.05], [2.3], [2.3, 1.21], [2.4, 1.16]], "other_bands'_tops_eV": ["2.71", "3.27", "1.57 (to no well)", "6.71 (unfinished)"], "proposed_paths_that_gave_no_band": 1, "moved_with_spin": false, "rise_in_the_cell's_pressure_from_start_to_top_GPa": 1.7}, "notes_on_the_results": {"doubts": ["The motion across the top is chiefly that of other atoms, so the barrier of the hopping atom's own step may differ."]}}, {"cell": 1, "solution_energy_eV": {"r²SCAN": 1.5, "PBEsol": 1.24, "RPBE": 1.66}, "barrier_eV": {"r²SCAN": 1.95, "PBEsol": 2.1, "RPBE": 1.69}, "top_over_the_element_eV": {"r²SCAN": 3.44, "PBEsol": 3.33, "RPBE": 3.35}, "end_over_start_eV": {"r²SCAN": 1.51, "PBEsol": 1.66, "RPBE": 1.27}, "log10_of_the_hop's_rate_per_s": {"100 °C": {"r²SCAN": -13.4, "PBEsol": -15.4, "RPBE": -9.9, "spread": 5.5}, "400 °C": {"r²SCAN": -1.4, "PBEsol": -2.6, "RPBE": 0.5, "spread": 3.1}}, "in_r²SCAN": {"start's_distance_from_the_void_Å": 0.6, "at_the_start": {"neighbours": {"N": {"count": 2, "shortest_Å": 2.35, "mean_Å": 2.36}, "Nb": {"count": 8, "shortest_Å": 2.65, "mean_Å": 2.86}}, "charge_e": -0.89, "volume_Å³": 20.6, "moment_μB": 0.0}, "host_atoms_displaced_over_1_Å_at_the_start": {"N": 1, "Nb": 1}, "rise_in_the_cell's_pressure_on_insertion_GPa": 2.01, "estimated_change_at_a_relaxed_volume_eV": {"solution_energy": -0.08, "barrier": -0.17}, "at_the_top": {"neighbours": {"Nb": {"count": 6, "shortest_Å": 2.54, "mean_Å": 2.77}}, "charge_e": -1.04, "volume_Å³": 22.9, "moment_μB": 0.0}, "moving_most_across_the_top": "the guest", "at_the_end": {"neighbours": {"Nb": {"count": 7, "shortest_Å": 2.51, "mean_Å": 2.76}}, "charge_e": -1.13, "volume_Å³": 21.8, "moment_μB": 0.0}, "jump_Å": 2.17, "neighbours_left_behind": 6, "other_atoms_that_moved_over_1_Å": ["N 1.5"], "band": [[0.0, 0.0], [0.0, 0.44], [0.1, 0.82], [0.1, 0.79], [0.3, 0.99], [0.8, 1.62], [1.3, 1.88], [1.8, 1.66], [2.1, 1.53], [2.2, 1.46]], "other_bands'_tops_eV": ["1.88", "4.54 (unfinished)", "4.64 (unfinished)"], "moved_with_spin": false, "rise_in_the_cell's_pressure_from_start_to_top_GPa": 1.69}}, {"cell": 2, "solution_energy_eV": {"r²SCAN": -0.34, "PBEsol": -0.34, "RPBE": 0.34}, "barrier_eV": {"PBEsol": 3.89, "RPBE": 3.65}, "top_over_the_element_eV": {"PBEsol": 3.55, "RPBE": 3.99}, "end_over_start_eV": {"PBEsol": 3.87, "RPBE": 3.56}, "log10_of_the_hop's_rate_per_s": {"100 °C": {"r²SCAN": -42.2, "PBEsol": -39.7, "RPBE": -36.4, "spread": 5.8}, "400 °C": {"r²SCAN": -17.4, "PBEsol": -16.0, "RPBE": -14.2, "spread": 3.2}}, "host_settled_in_another_run_by_eV": {"r²SCAN": 0.34}, "in_r²SCAN": {"start's_distance_from_the_void_Å": 1.2, "at_the_start": {"neighbours": {"N": {"count": 1, "shortest_Å": 2.31, "mean_Å": 2.31}, "Nb": {"count": 8, "shortest_Å": 2.63, "mean_Å": 2.92}}, "charge_e": -0.98, "volume_Å³": 22.0, "moment_μB": 0.0, "atoms_near": "N 0.60 1.80 1.33; Nb 0.07 -1.72 -1.98; Nb 2.56 -0.26 -1.12; Nb -2.84 -0.20 0.11; N 1.25 -0.84 2.41; Nb -1.25 1.71 1.94; Nb 0.86 2.78 -0.58; Nb -1.21 1.70 -2.17; N -2.16 -0.24 2.16; N -1.85 -2.18 -1.19; Nb -0.64 -1.70 2.53; Nb 2.43 0.73 1.80; N 1.36 -0.36 -2.91; Nb 2.17 -2.37 1.38; N -1.26 3.23 -0.65; Nb -0.41 -3.56 -0.10"}, "host_atoms_displaced_over_1_Å_at_the_start": {"N": 4}, "rise_in_the_cell's_pressure_on_insertion_GPa": -0.35, "estimated_change_at_a_relaxed_volume_eV": {"solution_energy": 0.0, "barrier": -0.09}, "at_the_top": {"neighbours": {"N": {"count": 2, "shortest_Å": 2.4, "mean_Å": 2.41}, "Nb": {"count": 7, "shortest_Å": 2.58, "mean_Å": 2.93}}, "charge_e": -0.76, "volume_Å³": 23.2, "moment_μB": 0.0, "atoms_near": "N 1.21 -0.39 2.03; N -2.19 0.77 -0.64; Nb 2.48 0.56 0.43; Nb -1.61 -0.81 -1.92; Nb -0.60 -0.53 2.80; Nb -2.77 -0.11 1.00; Nb 1.86 -0.20 -2.31; Nb -0.41 2.64 1.52; N -2.50 -1.85 -0.29; N 2.36 1.66 -1.38; N 1.61 2.36 1.46; N -1.84 1.18 2.56; N 1.59 -2.26 -1.91; Nb -1.61 2.44 -1.76; N -0.06 -0.55 -3.37"}, "moving_most_across_the_top": "the guest", "at_the_end": {"neighbours": {"N": {"count": 1, "shortest_Å": 2.23, "mean_Å": 2.23}, "Nb": {"count": 7, "shortest_Å": 2.56, "mean_Å": 2.88}}, "charge_e": -0.82, "volume_Å³": 23.2, "moment_μB": 0.0}, "jump_Å": 2.81, "neighbours_left_behind": 6, "other_atoms_that_moved_over_1_Å": ["N 1.7", "Nb 1.2", "Nb 1.1"], "band": [[0.0, 0.0], [0.0, -0.03], [0.0, 0.47], [0.1, 1.02], [0.3, 1.53], [0.5, 2.05], [0.7, 2.77], [0.9, 3.05], [1.5, 3.45], [2.3, 4.12], [2.8, 3.96]], "other_bands'_tops_eV": ["4.40 (unfinished)", "5.16 (unfinished)", "5.54 (unfinished)", "6.32 (unfinished)"], "moved_with_spin": false, "rise_in_the_cell's_pressure_from_start_to_top_GPa": 2.24}}, {"cell": 2, "took_the_site_of_a_host_atom": "Nb", "doubts": ["Some of these results are doubtful; see the notes after them."], "solution_energy_eV": {"r²SCAN": 0.6, "PBEsol": 0.49, "RPBE": 0.73}, "barrier_eV": {"r²SCAN": 2.91, "PBEsol": 2.76, "RPBE": 2.71}, "top_over_the_element_eV": {"r²SCAN": 3.51, "PBEsol": 3.25, "RPBE": 3.43}, "end_over_start_eV": {"r²SCAN": 2.28, "PBEsol": 2.24, "RPBE": 2.19}, "log10_of_the_hop's_rate_per_s": {"100 °C": {"r²SCAN": -26.4, "PBEsol": -24.4, "RPBE": -23.7, "spread": 2.7}, "400 °C": {"r²SCAN": -8.6, "PBEsol": -7.5, "RPBE": -7.1, "spread": 1.5}}, "host_settled_by_eV": {"r²SCAN": 0.9}, "in_r²SCAN": {"start's_distance_from_the_void_Å": 1.9, "at_the_start": {"neighbours": {"N": {"count": 1, "shortest_Å": 2.29, "mean_Å": 2.29}, "Nb": {"count": 9, "shortest_Å": 2.74, "mean_Å": 3.03}}, "charge_e": -0.71, "volume_Å³": 21.9, "moment_μB": 0.0, "atoms_near": "N -1.94 -1.05 -0.62; N 1.05 2.49 0.14; Nb 2.25 1.03 -1.17; Nb -1.17 -2.37 0.84; N 1.67 -0.64 -2.31; Nb 1.74 -1.26 2.07; Nb -2.90 0.73 0.14; N -1.77 1.19 2.10; Nb 2.17 -1.98 -0.81; Nb 1.95 1.57 1.74; N 0.96 -2.80 0.84; Nb -0.77 2.79 1.27; Nb -0.16 2.78 -1.55; N -0.66 -1.54 2.76; Nb -2.30 0.08 -2.45; N -2.05 2.75 -0.44; N 1.17 0.39 3.36"}, "host_atoms_displaced_over_1_Å_at_the_start": {"Nb": 1}, "rise_in_the_cell's_pressure_on_insertion_GPa": 1.61, "estimated_change_at_a_relaxed_volume_eV": {"solution_energy": 0.02, "barrier": -0.03}, "at_the_top": {"neighbours": {"N": {"count": 2, "shortest_Å": 2.29, "mean_Å": 2.37}, "Nb": {"count": 5, "shortest_Å": 2.62, "mean_Å": 2.78}}, "charge_e": -0.64, "volume_Å³": 22.7, "moment_μB": 0.0}, "moving_most_across_the_top": "the guest", "at_the_end": {"neighbours": {"N": {"count": 1, "shortest_Å": 2.47, "mean_Å": 2.47}, "Nb": {"count": 7, "shortest_Å": 2.61, "mean_Å": 2.83}}, "charge_e": -0.83, "volume_Å³": 21.7, "moment_μB": 0.0}, "jump_Å": 2.72, "neighbours_left_behind": 6, "other_atoms_that_moved_over_1_Å": ["N 2.6", "Nb 1.5"], "band": [[0.0, 0.0], [0.2, 0.08], [0.2, 0.16], [0.1, 0.4], [0.1, 1.19], [0.1, 2.12], [0.6, 2.46], [1.3, 2.69], [1.9, 2.82], [2.3, 2.55], [2.7, 2.17]], "other_bands'_tops_eV": ["3.19 (unfinished)", "4.07 (unfinished)", "6.07 (unfinished)"], "proposed_paths_that_gave_no_band": 1, "moved_with_spin": false, "rise_in_the_cell's_pressure_from_start_to_top_GPa": 0.85}, "notes_on_the_results": {"doubts": ["The host settled by 0.9 eV around this guest, so its cell is no longer quite the one that other guests met."]}}, {"cell": 3, "barrier_eV": {"r²SCAN": 1.77, "PBEsol": 1.87, "RPBE": 1.62}, "end_over_start_eV": {"r²SCAN": 1.2, "PBEsol": 1.36, "RPBE": 1.05}, "log10_of_the_hop's_rate_per_s": {"100 °C": {"r²SCAN": -11.1, "PBEsol": -12.4, "RPBE": -9.0, "spread": 3.4}, "400 °C": {"r²SCAN": -0.1, "PBEsol": -0.9, "RPBE": 1.0, "spread": 1.9}}, "in_r²SCAN": {"start's_distance_from_the_void_Å": 2.4, "at_the_start": {"neighbours": {"Nb": {"count": 6, "shortest_Å": 2.71, "mean_Å": 2.8}}, "charge_e": -0.88, "volume_Å³": 24.0, "moment_μB": 0.0}, "host_atoms_displaced_over_1_Å_at_the_start": {"N": 5, "Nb": 1}, "rise_in_the_cell's_pressure_on_insertion_GPa": 1.64, "estimated_change_at_a_relaxed_volume_eV": {"solution_energy": -0.05, "barrier": -0.13}, "at_the_top": {"neighbours": {"N": {"count": 1, "shortest_Å": 2.52, "mean_Å": 2.52}, "Nb": {"count": 8, "shortest_Å": 2.57, "mean_Å": 2.86}}, "charge_e": -0.9, "volume_Å³": 21.2, "moment_μB": 0.0}, "moving_most_across_the_top": "the guest", "at_the_end": {"neighbours": {"Nb": {"count": 8, "shortest_Å": 2.62, "mean_Å": 2.84}}, "charge_e": -1.06, "volume_Å³": 21.6, "moment_μB": 0.0}, "jump_Å": 2.97, "neighbours_left_behind": 2, "other_atoms_that_moved_over_1_Å": ["N 1.6", "N 1.5", "N 1.4", "N 1.1", "N 1.1", "N 1.0"], "band": [[0.0, 0.0], [0.1, 0.41], [0.5, 0.84], [0.7, 0.98], [0.8, 0.99], [1.4, 1.36], [1.7, 1.59], [1.9, 1.79], [2.4, 1.62], [3.0, 1.2], [3.0, 1.24]], "band's_warnings": ["neb_end_point"], "other_bands'_tops_eV": ["2.00", "2.00"], "moved_with_spin": false, "rise_in_the_cell's_pressure_from_start_to_top_GPa": 1.44}}, {"cell": 3, "solution_energy_eV": {"r²SCAN": 1.3, "PBEsol": 0.87, "RPBE": 1.32}, "end_over_start_eV": {"PBEsol": 2.83, "RPBE": 2.54}, "log10_of_the_hop's_rate_per_s": {"100 °C": {"r²SCAN": -38.9, "PBEsol": -37.6, "RPBE": -33.6, "spread": 5.3}, "400 °C": {"r²SCAN": -15.6, "PBEsol": -14.8, "RPBE": -12.6, "spread": 3.0}}, "in_r²SCAN": {"start's_distance_from_the_void_Å": 1.6, "at_the_start": {"neighbours": {"Nb": {"count": 7, "shortest_Å": 2.67, "mean_Å": 2.97}}, "charge_e": -0.9, "volume_Å³": 24.1, "moment_μB": 0.0}, "host_atoms_displaced_over_1_Å_at_the_start": {"N": 4, "Nb": 2}, "rise_in_the_cell's_pressure_on_insertion_GPa": 1.67, "estimated_change_at_a_relaxed_volume_eV": {"solution_energy": -0.06, "barrier": -0.19}, "at_the_top": {"neighbours": {"Nb": {"count": 7, "shortest_Å": 2.59, "mean_Å": 2.94}}, "charge_e": -0.6, "volume_Å³": 21.6, "moment_μB": 0.0}, "moving_most_across_the_top": "the guest", "at_the_end": {"neighbours": {"N": {"count": 1, "shortest_Å": 2.26, "mean_Å": 2.26}, "Nb": {"count": 7, "shortest_Å": 2.61, "mean_Å": 2.73}}, "charge_e": -0.95, "volume_Å³": 21.7, "moment_μB": 0.0}, "jump_Å": 3.79, "neighbours_left_behind": 6, "other_atoms_that_moved_over_1_Å": ["N 2.0", "N 1.4", "Nb 1.3", "N 1.2", "Nb 1.2", "Nb 1.1", "Nb 1.1", "N 1.1", "Nb 1.1", "Nb 1.0"], "band": [[0.0, 0.0], [0.3, 0.41], [0.4, 0.63], [0.5, 0.77], [0.5, 0.57], [0.4, 1.32], [0.3, 1.47], [1.6, 3.11], [2.3, 3.72], [3.0, 3.95], [3.8, 3.0]], "other_bands'_tops_eV": ["3.36 (to no well)", "5.77 (unfinished)", "6.48 (unfinished)"], "proposed_paths_that_gave_no_band": 1, "moved_with_spin": false, "rise_in_the_cell's_pressure_from_start_to_top_GPa": 1.94}}], "run_times": ["a search for paths on the learned potential PET-MAD-S 1.6 (113 atoms): 6,959 s on 16 vCPUs (AMD EPYC).", "r²SCAN relaxations and elastic bands in our DFT code, for a guest in a void, 19 runs (113 atoms): 22 to 116 s each on one H100.", "searches for saddles and their ends with a learned potential, and not DFT, 8 runs (113 atoms): 13 to 120 s each on one shared H100.", "searches for lower electronic states, and single points in r²SCAN, PBEsol and RPBE, in our DFT code, 8 runs (112 to 113 atoms): 30 to 111 s each on one H100.", "a search for paths on the learned potential PET-MAD-S 1.6, 3 runs (113 atoms): 1,588 to 1,948 s each on 4 vCPUs (AMD EPYC, Intel Xeon).", "r²SCAN relaxation of an element's crystal in our DFT code (1 atoms): 7 s on 8 vCPUs (AMD EPYC).", "PBEsol relaxation of an element's crystal in our DFT code (1 atoms): 7 s on 8 vCPUs (AMD EPYC).", "RPBE relaxation of an element's crystal in our DFT code (1 atoms): 7 s on 8 vCPUs (AMD EPYC).", "searches for lower electronic states, and single points in r²SCAN, PBEsol and RPBE, in our DFT code, 3 runs (112 atoms): 28 to 33 s each on one H200."]}